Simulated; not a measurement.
{"formula": "MgAgSb", "space_group": "I-4c2", "property": "point defect", "of": {"defect": "Te on Sb's site"}, "method": {"name": "r²SCAN supercell at one k-point, searched from several starting structures in PBEsol, corrected for its size, and set against HSE06's band edges", "program": "VASP 6.6.1, with our DFT code for the band edges and the permittivity, and pydefect 0.10.1 for the correction"}, "notes": ["Charges from +1 to −1 were calculated, in a supercell of 96 atoms whose images lie 13.0 Å apart. There, at one mean-value k-point, away from Γ, VASP relaxed ten defect structures with PBEsol, and then, with r²SCAN, the best at each charge that the defect held. A relaxation stops, often at its first step in the second functional, once it is predicted to gain under 4 meV more in the first or 8 meV in the second, and that gain is counted. One that runs out of steps may have up to 50 meV left. The size correction (after Kumagai and Oba) uses a static permittivity of 31 to 32 by axis.", "Only the nearest neighbours are listed, so longer bonds may be left out."], "caution": "Some of these results are doubtful; see the notes after them.", "structure": {"cell": {"a": 9.221, "c": 12.653}, "sites": [["Mg", "16i", 0.0276, 0.2809, 0.1133], ["Ag", "4a", 0, 0, 0.25], ["Ag", "4b", 0, 0, 0], ["Ag", "8e", 0.2801, 0.2801, 0.25], ["Sb", "16i", 0.0267, 0.2661, 0.3832]], "relaxed_in": "r²SCAN", "starting_structure": "a measured one from the Crystallography Open Database"}, "values": {"host_band_gap_eV": 0.3, "stable_charges": [1, 0], "further_charges_may_be_stable": true, "transition_levels": [{"charges": "+1/0", "above_valence_band_eV": 0.29, "below_conduction_band_eV": 0.0, "kind": "shallow donor"}], "formation_energy_with_fermi_level_at_valence_band_top_eV": {"+1": 0.78, "0": 1.07}, "formation_energy_with_fermi_level_in_mid_gap_eV": 0.92, "growth_for_these_energies": {"favours_the_defect": "most", "chemical_potentials_from_elements_at_0_K_eV": {"Te": -1.26, "Sb": 0.0}, "in_equilibrium_with": ["the phases into which the crystal would decompose, in its place", "elemental Sb", "solid Mg₃Sb₂ from the Materials Project", "solid MgTe from the Materials Project"]}}, "ground_state": {"method": "r²SCAN", "program": "our DFT code", "energy_above_hull_meV_per_atom": 23, "magnetic_order": "none"}, "notes_on_the_results": {"notes": ["Aligned by the mean electrostatic potential, HSE06's valence-band top lies 0.17 eV below r²SCAN's, and its conduction-band bottom 0.10 eV below r²SCAN's, whose gap is 0.22 eV with the supercell's settings. These values leave out spin–orbit coupling, which hardly changes the ground state's gap. Unless it is said below, a deep level stays put while those edges move, so its depth changes by that edge's shift.", "The level (+1/0) is shallow: no deeper state of its electron was found by a search that began in PBEsol, and a hydrogen-like model with a calculated band mass of 0.27 free-electron masses binds it by under 0.01 eV.", "At a charge of +1, it has 4 Ag at 2.90 to 3.14 Å and 5 Mg at 2.99 to 3.55 Å, where Sb had 4 Ag at 2.86 to 2.99 Å and 5 Mg at 2.96 to 3.42 Å.", "These energies put the crystal 23 meV per atom above its competing phases of other formulas, which is within the functional's error, so it is taken as level with them, which narrows the chemical potentials' range or fixes them.", "At a charge of −1 the extra electrons spread widely from each of the search's usual starting structures that settled in PBEsol, whose conduction band lies too low. So four distorted starting structures were relaxed again at a k-point where that band lies 0.37 eV higher. None gave a settled structure with those electrons localised in the gap. A DX centre isn't ruled out.", "Another form of this crystal is 3 meV per atom lower, so this one may be unstable to a distortion that this supercell can't hold.", "The remaining notes are on the crystal's structure and ground state.", "In r²SCAN, a gap as narrow as this crystal's is often half the real one, or less."], "on_the_method": {"known_error": "Twenty donors' levels were 0.15 eV from measured ones on average, but the seven deeper than 0.1 eV were 0.4 off and the worst 1.4; formation energies were 0.5 eV off for Schottky and Frenkel pairs, nearly all in halides, and a like calculation of neutral oxygen vacancies was 0.8 eV off."}}, "run_times": {"this_property": ["Our DFT code, r²SCAN single point (24 atoms, 16 k-points): 24 s on 4 vCPUs (Intel Xeon).", "Our DFT code, HSE06 single point with band energies, 3 runs (24 atoms, 3×3×3 k-mesh): from 3.2 min (bands at 4 k-points) to 5.4 min (bands at 10 k-points) on 32 vCPUs (Intel Xeon), summing to 14 min.", "Our DFT code, r²SCAN single point with band energies (24 atoms, 75 k-points, bands at 4 k-points): 71 s on 4 vCPUs (Intel Xeon).", "Our DFT code, r²SCAN DFPT Γ-point phonons, permittivity and Born charges with their ground state (24 atoms, 75 k-points, 8×8×8 k-mesh for the density and further k-points of its own for the field's response): 21 min on 16 vCPUs (Intel Xeon).", "pydefect, finite-size charge corrections, 9 runs: 2 s each on 4 vCPUs (AMD EPYC), summing to 18 s.", "Its runs, timed or not, include those on the perfect crystal, and any on an element, but not those behind its hull of competing phases."]}}